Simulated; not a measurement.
{"step": "SiHCl3* → SiHCl2* + Cl*", "covered_by": "N(CH3)2*, 5 in the cell, or 4.0 a nm²", "face": "tetragonal WSi₂(112)", "about": "Part of a network of reactions for the thermal atomic layer deposition of WSi2 on itself. The slab was cut from the crystal at rev-vdW-DF2's lattice (a = 3.226, c = 7.858 Å), and is 8.4 Å thick, with its lowest 57% of atoms held and Si outermost. In rev-vdW-DF2 it had the lowest surface energy of 19 endings of 9 low-index faces that aren't polar, each in its smallest cell, at chemical potentials midway between those of the film's equilibria with its two neighbouring solids. In rev-vdW-DF2's tests of this slab with Cl, CO and an adatom, a finer k-mesh than the energies' moved an energy of adsorption by up to 0.005 eV (0.3%), a wider cell (where the site was the same) by 0.04 eV (2.4%), and more held layers by 0.09 eV (5.5%), where the percentages are of those energies' mean size. Its outer atoms shift off their symmetric places, in patterns that lie within 0.02 eV a cell of one another. The film is taken to be this form of the crystal, though it may grow in another, or be amorphous.", "method": "Plane-wave PAW DFT in our DFT code. rev-vdW-DF2 made the structures and vibrations, from starts that learned potentials proposed, and r²SCAN+rVV10, optB88-vdW and RPBE are single points on those structures. optB88-vdW is close kin to rev-vdW-DF2, so their agreement shows little. RPBE has no dispersion, so it binds large fragments too weakly, to the slab and to each other. A star marks what is adsorbed. Energies are electronic, with no zero-point energy unless they say so. PET-MAD ran with D3 dispersion. The slab is W24Si60, with its lowest 48 atoms held, in a cell of 1.24 nm² by 30 Å, with a dipole correction. Its k-mesh is 2×2 shifted for structures and 3×3 for energies, which are extrapolated from a Gaussian smearing of 0.2 eV. Each energy had a search for lower electronic states. rev-vdW-DF2's also tested for a magnet, and the other methods have spin only where it found one. In a bond or a structure the slab's atoms are marked (s) and the layer's (l), and z is from the slab's highest atom under the layer alone. Atoms count as bonded within 1.22 times the sum of their covalent radii plus 0.1 Å, and hollows of different stacking aren't told apart. Wavenumbers are with the slab held still, so by the reduced mass the stretch of a bond to one of its atoms is too low, by up to about half where that atom is much the lighter. The layer is held still too, so the stretch of a heavy atom's bond to one of its light atoms can be several times too low. The layer's copies are spectators, and whatever the equation names is added to them. Every structure has that same count, which stay whole on the slab but are arranged anew, and its energy is taken against the layer alone, as its own search arranged it, which needn't be the lowest way. What is added can squeeze the spectators into the rest of a small cell, which can cost more than on a wide face at this coverage. Only a metal atom that is added, bare or in a complex, may bond to spectators, and not if one of its ligands is their like. Any other bond to one counts as another species, and so as another step. Whether such a layer would form, or last at a process's temperature, isn't tested here. Each reactant and product is at its lowest found, in a cell of its own with the whole layer. But SiHCl3* was sought by landing the free molecule, so a lower form may lie behind a barrier. A path may pass through such a form, and the values still count from the given one.", "the_layer_alone_in_rev-vdW-DF2": {"copies_by_their_bonds": {"N to 1 Si": 5}}, "search": "The learned potential PET-MAD began 18 scans and 40 guesses with the bonds half made, tried tops in 64 further arrangements of the spectators, and refined the lowest. DFT tried 2 of its lowest paths, and a lower one may exist. Moves between sites, of the spectators too, are taken to be faster than the step.", "known_errors": ["Against 15 barriers of small molecules on Ru, Rh, Ir and NiAl, derived from measurements (three are those of functionals that match molecular beams, one of them RPBE), the mean absolute error was 0.41 eV (46% of the mean size) in rev-vdW-DF2, 0.50 (55%) in r²SCAN+rVV10, 0.35 (39%) in optB88-vdW and 0.16 (18%) in RPBE. On average rev-vdW-DF2 put the 7 from the gas 0.56 eV (77%) too low, the 5 splittings on the surface 0.29 eV (31%) too low and the 3 recombinations 0.28 eV (22%) too high. In rev-vdW-DF2, 29 differences between them of over 0.2 eV (0.87 on average) were 58% off, and 86% had the right sign. So rev-vdW-DF2 missed our pass mark (0.2 eV and 25%, with differences under 50% off and 85% right in sign). RPBE met it. Trends between faces are barely tested. No measured case had a halogen, a precursor or a large ligand, or was on Mo or a silicide.", "That check is of clean faces. Among spectators only two values were checked, water's binding among O on Ru and CO's barrier to burning among O on Rh (with 0.44 of a layer, against the measured 0.5), and the mean absolute error was 0.18 eV (20% of the mean size) in rev-vdW-DF2, 0.33 (37%) in r²SCAN+rVV10, 0.18 (21%) in optB88-vdW and 0.27 (30%) in RPBE. These are too few for a pass.", "A lower arrangement may exist. A fragment that is no step's reactant has seldom had such a start.", "Of 161 random states and tops on covered faces, a search twice as long from another seed found one lower by over 0.1 eV for 29 (18%), by 1.12 eV at most, and only a higher one for 25. It found one for 1 of the 2 that had none.", "In 14 random cases with no spin in the narrower cells, VASP's r²SCAN+rVV10 gave the saddles' heights over their two ends within 0.008 eV of this program's on average (1.0% of their mean size), and 0.04 eV at worst."], "outcome": "The top is a saddle that was converged on DFT's forces, with a negative curvature along its mode. DFT relaxations from its two sides gave the structures before and after it. Those could stop at 0.05 eV/Å, so either may be a shelf and no true minimum.", "top_above_the_reactants_eV": {"covered": {"rev-vdW-DF2": 1.01, "r²SCAN+rVV10": 1.11, "optB88-vdW": 0.99, "RPBE": 1.3, "range": "0.31 eV, 28% of their mean size (0.12 eV without RPBE)"}, "clean": {"rev-vdW-DF2": 0.53, "r²SCAN+rVV10": 0.63, "optB88-vdW": 0.56, "RPBE": 0.67}}, "top_above_the_free_molecule_eV": {"covered": {"rev-vdW-DF2": 0.64, "r²SCAN+rVV10": 0.72, "optB88-vdW": 0.47, "RPBE": 1.51, "range": "1.04 eV, 125% of their mean size (0.25 eV without RPBE)", "signs": "agree"}, "clean": {"rev-vdW-DF2": 0.13, "r²SCAN+rVV10": 0.21, "optB88-vdW": 0.06, "RPBE": 0.89}}, "top_above_the_products_eV": {"covered": {"rev-vdW-DF2": 1.69, "r²SCAN+rVV10": 1.89, "optB88-vdW": 1.7, "RPBE": 0.75, "range": "1.14 eV, 76% of their mean size (0.20 eV without RPBE)"}, "clean": {"rev-vdW-DF2": 1.9, "r²SCAN+rVV10": 2.13, "optB88-vdW": 1.91, "RPBE": 1.98}}, "reaction_energy_eV": {"covered": {"rev-vdW-DF2": -0.68, "r²SCAN+rVV10": -0.78, "optB88-vdW": -0.71, "RPBE": 0.56, "range": "1.34 eV, 196% of their mean size (0.10 eV without RPBE)", "signs": "differ, but only by RPBE's"}, "clean": {"rev-vdW-DF2": -1.37, "r²SCAN+rVV10": -1.5, "optB88-vdW": -1.35, "RPBE": -1.32}}, "rates": {"about": "By transition-state theory, at kT/h over the highest in free energy of the top and the two sides, with no tunnelling, diffusion or count of equivalent paths. Where two fragments meet, a constant is per site, and is to be multiplied by both coverages. The adsorbate's atoms vibrate harmonically on a rigid slab, with imaginary modes and those under 50 cm⁻¹ raised to that, which understates the entropy of what is loosely bound. They leave out the layer's own vibrations and the entropy of its arrangements.", "°C": [200, 300, 400], "forward": {"rev-vdW-DF2_zero_point_change_to_the_top_eV": -0.07, "rev-vdW-DF2_prefactor_over_the_top_at_300_°C_per_s": "8.7e+12", "log10_rate_constant_per_s": {"rev-vdW-DF2": [2.9, 4.7, 6.0], "r²SCAN+rVV10": [1.8, 3.8, 5.2], "optB88-vdW": [3.1, 4.9, 6.1], "RPBE": [-0.3, 2.1, 3.7], "range": [3.4, 2.8, 2.4], "range_without_RPBE": [1.3, 1.1, 0.9]}}, "backward": {"rev-vdW-DF2_zero_point_change_to_the_top_eV": -0.06, "rev-vdW-DF2_prefactor_over_the_top_at_300_°C_per_s": "1.6e+14", "log10_rate_constant_per_s": {"rev-vdW-DF2": [-3.2, -0.1, 2.1], "r²SCAN+rVV10": [-5.4, -1.9, 0.6], "optB88-vdW": [-3.3, -0.2, 2.0], "RPBE": [6.8, 8.1, 9.1], "range": [12.2, 10.0, 8.5], "range_without_RPBE": [2.2, 1.8, 1.5]}}, "from_the_gas": {"about": "Of an ideal gas that is trapped at every collision, and then either leaves or takes this step, on 15 sites a nm². It assumes a free way to where the path begins, which may be a ready hole in the layer, so the real chance may be orders of magnitude lower.", "collisions_per_site_and_s_at_10_Pa": [6900.0, 6300.0, 5800.0], "log10_chance_per_collision_if_the_way_in_is_free": {"rev-vdW-DF2": [-9.8, -8.4, -7.5], "r²SCAN+rVV10": [-10.6, -9.1, -8.0], "optB88-vdW": [-8.0, -6.9, -6.2], "RPBE": [-19.0, -16.1, -13.9], "range": [11.0, 9.2, 7.7], "range_without_RPBE": [2.6, 2.2, 1.8]}}}, "in_rev-vdW-DF2": {"apart": {"SiHCl3*": "it lies clear of the slab", "Cl*": "Cl to 1 Si", "SiHCl2*": "Si to 1 Si"}, "along_the_path": {"before": {"eV_against_the_top_on_the_structures_mesh": -0.95, "parting_Si2–Cl5_Å": 2.04, "bonded": "it lies clear of the slab"}, "top": {"eV_against_the_top_on_the_structures_mesh": 0.0, "parting_Si2–Cl5_Å": 2.74, "bonded": "Cl to 1 Si"}, "after": {"eV_against_the_top_on_the_structures_mesh": -0.04, "parting_Si2–Cl5_Å": 3.32, "bonded": "Cl to 1 Si"}}, "at_the_top": {"bonds_to_the_slab_Å": {"Cl5–Si(s)": [2.26]}, "own_bonds_Å": {"Cl1–Si2": 2.08, "Si2–H3": 1.51, "Si2–Cl4": 2.08}, "bader_charge_e": -0.68, "bader_charges_e": {"Cl1": -0.73, "Si2": 2.06, "H3": -0.6, "Cl4": -0.73, "Cl5": -0.68}, "work_function_eV": {"the_layer_alone": 3.69, "with_it": 4.44}, "moment_of_the_cell_μB": 0.77, "wavenumbers_cm-1": "158i 11 27 30 35 45 111 131 159 170 446 515 596 699 2039", "to_the_nearest_spectators_Å": ["Cl5–H(l) 2.72", "Cl5–H(l) 2.75", "Cl5–H(l) 2.82"], "structure_Å": "Cl1 0.00 0.00 5.29; Si2 1.72 -1.09 4.83; H3 1.55 -2.41 5.52; Cl4 3.36 -0.17 5.74; Cl5 1.93 -0.71 2.12; Si(s) 1.73 -0.51 -0.11; H(l) -0.50 -1.93 1.90; H(l) 0.09 1.33 2.26; H(l) 4.26 0.87 2.03"}}, "notes": ["The two faces' tops are bound in unlike ways, so their difference includes a change of path.", "In RPBE the reactant lies above the free molecule at this structure, so barriers and rates from that state mean little there."], "doubts": ["Some of these results are doubtful; see the notes after them."], "notes_on_the_results": {"doubts": ["In rev-vdW-DF2 1 of 5 starts of SiHCl2* on the clean face didn't stay as they were. The lowest of those became SiCl2* + H*, 0.32 eV below the given state, which may be short-lived.", "In rev-vdW-DF2 the minimum just after the top is shallow, and lies about 1.64 eV above the products' own states. The way on from there wasn't followed, so the barrier may be too low.", "Past the top one product has yet to bond to the surface. DFT didn't follow the rest of the way, so the barrier may be too low."]}, "run_times": ["a search for a fragment's layers with the learned potential PET-MAD (165 atoms): 5,395 s on 16 vCPUs (AMD EPYC).", "anneals by molecular dynamics, and relaxations with a learned potential, and not DFT (129 atoms): 86 s on one shared H100.", "relaxations with a learned potential, and not DFT (129 atoms): 1 s on one shared H100.", "rev-vdW-DF2 relaxation of a slab in our DFT code, 5 runs (129 atoms): 134 to 509 s each on 16 vCPUs (AMD EPYC, Intel Xeon).", "rev-vdW-DF2 single point on a slab in our DFT code, with a search for lower electronic states, 4 runs (129 to 134 atoms): 27 to 622 s each on 16 vCPUs (AMD EPYC).", "a search for a fragment's poses with the learned potential PET-MAD (89 atoms): 519 s on 16 vCPUs (AMD EPYC).", "a search for a step's saddles with the learned potential PET-MAD, 2 runs (89 to 134 atoms): 695 to 5,344 s each on 16 vCPUs (AMD EPYC).", "a search for a fragment's poses among spectators with the learned potential PET-MAD (134 atoms): 850 s on 16 vCPUs (AMD EPYC).", "rev-vdW-DF2 search for a saddle and its ends in our DFT code, with the learned potential PET-MAD choosing the steps, 2 runs (134 atoms): 693 to 2,487 s each on 16 vCPUs (AMD EPYC, Intel Xeon).", "r²SCAN+rVV10 single point on a slab in our DFT code, with a search for lower electronic states (129 atoms): 130 s on 16 vCPUs (AMD EPYC).", "optB88-vdW single point on a slab in our DFT code, with a search for lower electronic states (129 atoms): 58 s on 16 vCPUs (AMD EPYC).", "RPBE single point on a slab in our DFT code, with a search for lower electronic states (129 atoms): 61 s on 16 vCPUs (Intel Xeon).", "r²SCAN+rVV10 single point on a slab in our DFT code, with a search for lower electronic states, 2 runs (134 atoms): 273 to 389 s each on 32 vCPUs (AMD EPYC).", "optB88-vdW single point on a slab in our DFT code, with a search for lower electronic states, 2 runs (134 atoms): 214 to 273 s each on 32 vCPUs (AMD EPYC, Intel Xeon).", "RPBE single point on a slab in our DFT code, with a search for lower electronic states, 2 runs (134 atoms): 130 to 186 s each on 32 vCPUs (AMD EPYC, Intel Xeon).", "rev-vdW-DF2 force constants of an adsorbate by finite differences in our DFT code, 2 runs (134 atoms): 433 to 703 s each on 16 vCPUs (AMD EPYC).", "rev-vdW-DF2 single point on a slab in our DFT code, with a search for lower electronic states (134 atoms): 270 s on 32 vCPUs (Intel Xeon)."]}